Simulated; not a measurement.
{"formula": "Cu4CdZnSn2S8", "space_group": "P-42m", "property": "Seebeck coefficient against doping and temperature", "of": {"carriers": "electrons"}, "method": {"name": "Boltzmann equation at a constant relaxation time, on r²SCAN's bands with spin–orbit coupling", "program": "The DFT code and BoltzTraP2 26.3.1", "known_error": "In our tests on 18 doped crystals with gaps under 1 eV in r²SCAN, it missed 76 measured coefficients by 24 μV/K in the median, and nine in ten by under 100. Our checks add no k-points between the lines that a note describes, so a value can occasionally be off by several times what they show, above all where many bands cross near an edge, as in a supercell."}, "notes": ["The undoped values hang on the gap, and the coefficient above all on the assumption that electrons and holes have the same relaxation time. At 300 K they hold only for a perfect crystal, since a real one's defects can outnumber so few carriers.", "Each mass is that of one parabolic band with as many electrons and the same conductivity or Seebeck coefficient. Those are of the electrons alone, and count the undoped crystal's own among them.", "The values without an axis are for grains of all orientations side by side.", "While one sign of carrier conducts, the coefficient depends on how the relaxation time changes with energy, and not on its length. The second set of values has scattering in proportion to the density of states, which in doped crystals missed measurements by more, nearly always falling short, and sometimes had the wrong sign.", "Doping only moves the Fermi level in the static crystal's bands, which is crude at 10²¹ per cm³. Phonon drag and polarons are left out, and whether the crystal can be so doped or so heated isn't calculated.", "The remaining notes are on the crystal's structure and ground state.", "r²SCAN puts Cu's and Ag's filled d levels too high, so such a compound's gap is typically 0.6 to 1.1 eV too narrow, and can close."], "caution": "Some of these results are doubtful; see the notes after them.", "values": {"net_doping_per_cm3": [1e+18, 1e+19, 1e+20, 1e+21], "seebeck_coefficient_microvolt_per_K": {"300 K": [-207, -76, -31, null], "600 K": [-205, -143, -70, null], "900 K": [-126, -158, -112, null]}, "seebeck_coefficient_with_scattering_by_density_of_states_microvolt_per_K": {"300 K": [-145, -26, 10, null], "600 K": [-185, -69, 14, null], "900 K": [-134, -96, 4, null]}, "seebeck_coefficient_by_axis_microvolt_per_K": {"a": {"300 K": [-206, -76, -32, null], "600 K": [-199, -143, -73, null], "900 K": [-115, -156, -119, null]}, "c": {"300 K": [-207, -76, -29, null], "600 K": [-216, -143, -64, null], "900 K": [-145, -162, -98, null]}}, "conductivity_over_relaxation_time_1e18_per_ohm_m_s": {"300 K": [0.23, 1.7, 9.1, null], "600 K": [0.34, 1.6, 8.8, null], "900 K": [1.1, 1.7, 8.0, null]}, "conductivity_over_relaxation_time_by_axis_1e18_per_ohm_m_s": {"a": {"300 K": [0.22, 1.7, 8.9, null], "600 K": [0.33, 1.5, 8.6, null], "900 K": [1.1, 1.7, 7.9, null]}, "c": {"300 K": [0.25, 1.9, 9.7, null], "600 K": [0.36, 1.7, 9.1, null], "900 K": [1.2, 1.8, 8.1, null]}}, "undoped_seebeck_coefficient_microvolt_per_K": {"300 K": -381, "600 K": -174, "900 K": -117}, "undoped_seebeck_coefficient_with_scattering_by_density_of_states_microvolt_per_K": {"300 K": -470, "600 K": -215, "900 K": -138}, "undoped_seebeck_coefficient_by_axis_microvolt_per_K": {"a": {"300 K": -366, "600 K": -162, "900 K": -106}, "c": {"300 K": -410, "600 K": -195, "900 K": -140}}, "undoped_conductivity_over_relaxation_time_1e18_per_ohm_m_s": {"300 K": 0.0051, "600 K": 0.25, "900 K": 1.1}, "undoped_conductivity_over_relaxation_time_by_axis_1e18_per_ohm_m_s": {"a": {"300 K": 0.005, "600 K": 0.25, "900 K": 1.1}, "c": {"300 K": 0.0053, "600 K": 0.27, "900 K": 1.1}}, "undoped_carriers_of_each_sign_per_cm3": {"300 K": 1.9e+16, "600 K": 1.2e+18, "900 K": 7e+18}, "fermi_level_above_the_conduction_band_bottom_eV": {"300 K": [0.01, 0.13, 0.4, null], "600 K": [-0.02, 0.11, 0.38, null], "900 K": [0.03, 0.08, 0.34, null]}, "conductivity_mass_in_electron_masses": {"300 K": [0.12, 0.16, 0.31, null], "600 K": [0.16, 0.18, 0.32, null], "900 K": [0.21, 0.22, 0.35, null]}, "seebeck_mass_in_electron_masses": {"300 K": [0.1, 0.12, 0.22, null], "600 K": [0.12, 0.13, 0.26, null], "900 K": [0.16, 0.17, 0.3, null]}, "highest_power_factor_over_relaxation_time_1e10_W_per_m_K2_s": {"300 K": 1.8, "600 K": 7.5, "900 K": 16}, "doping_at_that_power_factor_per_cm3": {"300 K": 2e+20, "600 K": 2e+20, "900 K": 3e+20}, "seebeck_coefficient_at_that_power_factor_microvolt_per_K": {"300 K": -36, "600 K": -71, "900 K": -98}, "with_a_coefficient_of_at_least_100_microvolt_per_K": {"highest_power_factor_over_relaxation_time_1e10_W_per_m_K2_s": {"300 K": 1.1, "600 K": 3.3, "900 K": 15}, "doping_at_that_power_factor_per_cm3": {"300 K": 3e+18, "600 K": 3e+19, "900 K": 3e+20}, "seebeck_coefficient_at_that_power_factor_microvolt_per_K": {"300 K": -130, "600 K": -101, "900 K": -100}}, "gap_of_these_bands_eV": 0.29}, "structure": {"cell": {"a": 5.488, "c": 10.894}, "sites": [["Cu", "4m", 0, 0.5, 0.256], ["Cd", "1a", 0, 0, 0], ["Zn", "1b", 0.5, 0.5, 0.5], ["Sn", "1c", 0, 0, 0.5], ["Sn", "1d", 0.5, 0.5, 0], ["S", "4n", 0.2569, 0.2569, 0.142], ["S", "4n", 0.2558, 0.2558, 0.6303]], "relaxed_in": "r²SCAN", "starting_structure": "a calculated one from the Materials Project"}, "ground_state": {"method": "r²SCAN", "program": "dft", "energy_above_hull_meV_per_atom": 10, "magnetic_order": "none"}, "notes_on_the_results": {"notes": ["The undoped crystal's own electrons and holes change the coefficient by 10 μV/K or more up to 10¹⁸ per cm³ at 600 K and up to 10¹⁹ at 900 K, and the second set's often at heavier doping and lower temperature too. Those values hang on the gap, and on giving electrons and holes the same relaxation time. r²SCAN usually makes a gap too narrow. HSE06 gives these bands a gap of 1.13 eV.", "The bands have a gap of 0.29 eV, against a gap of 0.31 eV without spin–orbit coupling.", "Within 0.3 eV of their bottom, the conduction bands have minima at Γ (one valley).", "The sums count the calculated bands' states within 1.2 eV of the band edges, with BoltzTraP2's limit on the Fermi function's argument (fd._FD_XMAX) set to 60. For the second set, our script finds the mean squared velocity at each energy in bins of 0.005 meV, on up to eight randomly shifted k-meshes.", "BoltzTraP2 interpolated the bands from 651 k-points that symmetry leaves distinct, and misses further points near the edges by about 1 meV. The crystal's lattice planes lie up to 10.9 Å apart, so each k-point near a band edge was put on a line of 16 across the zone, at right angles to those planes. As a check, the sums were repeated with lines of half as many, and with a Fourier series that is smoother from one line to the next, and on a coarser mesh of the interpolated bands, each time with other random shifts. That changes the given tables of Seebeck coefficients and conductivities by 4% or less, with a coefficient's size taken as at least 86 μV/K and at most 500.", "A null Seebeck coefficient at one doping is where the Fermi level would lie over 0.5 eV beyond the gap, which wasn't calculated.", "The highest power factor is sought among the dopings of 10¹⁷ to 10²¹ per cm³ that give the coefficient the carriers' own sign, and leave the Fermi level within 0.5 eV of the gap. At 300, 600 and 900 K it is still rising at one of those limits. At 300, 600 and 900 K its coefficient is under 100 μV/K in size, so the carriers' own conduction of heat would leave a poor thermoelectric."]}, "run_times": {"this_property": ["r²SCAN+SOC single point with band energies, 7 runs (16 atoms, 64 k-points): from 52 s (bands at 24 k-points) to 7.4 min (bands at 157 k-points) on 16 vCPUs, summing to 22 min.", "BoltzTraP2, band interpolation and Boltzmann transport, 4 runs (16 atoms, 22 bands): from 31 s to 84 s (both of those: 651 irreducible k-points) on 4 vCPUs (Intel Xeon), summing to 3.4 min.", "BoltzTraP2, band interpolation and search for valleys (16 atoms, 22 bands, 188 irreducible k-points): 11 s on 4 vCPUs (AMD EPYC).", "Together these used 6.1 vCPU-hours."]}}